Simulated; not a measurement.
{"formula": "Bi2CdS4", "space_group": "C2/m", "property": "relaxed structure and ground state", "method": {"name": "OFR2", "program": "VASP 6.6.1", "in_general": "The crystal is relaxed with density functional theory in VASP, a plane-wave PAW code, using OFR2, a meta-GGA functional that takes the density's Laplacian in place of the orbitals' kinetic energy, with spin. DFT starts from a learned potential's guess (PET-MAD or PET-OMat) where that lies near the starting structure, and from the starting structure too where the guess goes far. A few collinear magnetic orders are tried wherever a moment survives, and the relaxation keeps the starting symmetry unless such an order lowers it. All this is at 0 K, for perfectly ordered crystals, without zero-point energy, spin–orbit coupling, a Hubbard U or long-range dispersion forces. VASP gives the energies, forces and stresses, and our own optimiser moves the atoms and the cell, with the stress corrected for the finite cutoff. In our tests 14 of 17 magnets with up to four atoms gave a result, for 4 to 38 core-hours each, and most larger ones hadn't after three hours on 16 CPUs. Its stress missed its energy's slope by enough to move the volumes of elemental H, Mn and Fe by 4 to 5%, and its forces on Zr were noisy by up to 0.08 eV/Å. Two elements that it doesn't take here converged in it to energies that seem too low by over 0.1 eV per atom, and a compound could do the same.", "caveats": ["Spin–orbit coupling, which is left out, may narrow or close this gap. In our tests on 266 insulators with bismuth, pooled over methods from PBE and r²SCAN to hybrids and G₀W₀, it took 0.45 eV off the gap in the median, and up to 1.7.", "In our tests this functional took one or more elements, which it isn't run on, to energies that seem too low by over 0.1 eV per atom. A compound could do the same."]}, "values": {"volume_Å3_per_atom": 24.22, "density_g_per_cm3": 6.45, "formation_energy_eV_per_atom": -0.497, "band_gap_eV": 1.44, "least_direct_gap_eV": 1.57, "magnetic_order": "none"}, "structure": {"cell": {"a": 13.035, "b": 3.967, "c": 14.606, "beta": 116.1}, "sites": [["Bi", "4i", 0.2164, 0, 0.3684], ["Bi", "4i", 0.3474, 0, 0.1409], ["Cd", "2a", 0, 0, 0], ["Cd", "2c", 0, 0, 0.5], ["S", "4i", 0.0043, 0, 0.1759], ["S", "4i", 0.1734, 0, 0.6817], ["S", "4i", 0.3346, 0, 0.9562], ["S", "4i", 0.3917, 0, 0.5563]], "relaxed_in": "OFR2", "starting_structure": "a calculated one from the Open Quantum Materials Database", "before_relaxation": {"space_group": "C2/m", "cell": {"a": 13.383, "b": 4.022, "c": 14.665, "beta": 116.51}, "sites": [["Bi", "4i", 0.2178, 0, 0.3686], ["Bi", "4i", 0.3482, 0, 0.1395], ["Cd", "2a", 0, 0, 0], ["Cd", "2c", 0, 0, 0.5], ["S", "4i", 0.0026, 0, 0.1753], ["S", "4i", 0.1722, 0, 0.6798], ["S", "4i", 0.332, 0, 0.9537], ["S", "4i", 0.389, 0, 0.5576]]}}, "notes_on_the_results": {"notes": ["Relaxed Bi₂CdS₄: space group C2/m, 14 atoms in the primitive cell, 24.22 Å³ per atom, 6.45 g/cm³", "Neighbours: Bi1 has 6 S at 2.69 to 2.95 Å [BiS₆ octahedron, angles 86 to 97°]. Bi2 has 7 S (5 at 2.63 to 2.93 and 2 at 3.37 Å). Cd1 and Cd2 have 6 S at 2.55 to 2.79 Å [CdS₆ octahedron, angles 84 to 96°]. S1 has 1 Cd at 2.55 Å and 3 Bi (2 at 2.73 and 1 at 2.95 Å). S2 has 1 Cd at 2.62 Å and 4 Bi (2 at 2.73 and 2 at 3.37 Å). S3 and S4 have 3 Bi at 2.63 to 2.93 Å and 2 Cd at 2.76 to 2.79 Å. The shortest Bi–Cd distance is 3.88 Å, Bi–Bi 3.97 Å and Cd–Cd 3.97 Å.", "Formation energy: −0.497 eV per atom, from rhombohedral Bi (space group R-3m), hcp Cd (space group P6_3/mmc) and orthorhombic S₈ (space group Fddd).", "Magnetism: no moments survive from a start with parallel spins.", "Band gap (OFR2): 1.44 eV, indirect, from a point near k = (0, 0.2, 0) to a point near k = (0.68, 0, 0.01). The least direct gap is 1.57 eV, at a point near k = (0.66, 0, −0.03). Spin–orbit coupling, which is left out, may narrow or close this gap. In our tests on 266 insulators with bismuth, pooled over methods from PBE and r²SCAN to hybrids and G₀W₀, it took 0.45 eV off the gap in the median, and up to 1.7. Here k is in the reciprocal axes of the conventional cell."]}, "run_times": {"this_calculation": ["The learned potential PET-MAD, first guess at the structure, which DFT may not use (14 atoms): 14 s on 4 vCPUs (AMD EPYC).", "VASP, OFR2 single point, 2 runs (14 atoms): 2.7 min (25 k-points, spin-polarised, light settings) and 2.8 min (80 k-points) on 16 vCPUs (AMD EPYC).", "The learned potential PET-OMat, finite-difference Hessian to precondition DFT's relaxation (14 atoms): 9 s on 4 vCPUs (Intel Xeon).", "VASP, OFR2 relaxation (14 atoms, 25 k-points, 5 steps): 6.3 min on 16 vCPUs (AMD EPYC).", "VASP, OFR2 single point with band energies (14 atoms, 36 k-points, bands at 177 k-points): 11 min on 16 vCPUs (AMD EPYC).", "Together these used 6.1 vCPU-hours."]}}